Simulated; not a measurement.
{"material": "Ag(111) on LiYF₄(112) (scheelite structure)", "family": "metal films on oxides and halides", "design": {"metal": "Ag(111)", "substrate": "LiYF4(112)"}, "interface": "Ag(111) on LiYF₄(112) (scheelite structure)", "metal_structure": "fcc", "model": "A clean film on a clean face, at 0 K. It is strained to a common cell with at least six of its atoms to a layer, and never to a smaller one or a multiple of that, even where the two lattices match, so it usually meets the face at many different sites. The work of adhesion is the work to part them, or twice the metal's surface energy if that is less. The contact angle follows from it by the Young–Dupré equation.", "method": "r²SCAN+rVV10 with PAW at 450 eV, in the DFT code. The learned potential PET-MAD searched for the face's reconstruction and the film's placing, and DFT relaxed the lowest that it found, with the ceramic's lower half held and the film's outer layers rigid. There is no dipole correction. Each material's crystal and surface energy, and an insulator's band edges, were calculated once beforehand, and aren't among this design's timed runs.", "check_against_measurements": {"summary": "The work of adhesion was compared with published wetting, mostly read at second hand (Harding 1970, Ogino 1973, Li 1992, Gladkikh 2015, and others). Nearly all is of liquid drops, whose works were divided by 0.78, the median ratio of the liquids' measured tensions to the calculated surface energies. On 46 pairs, changes were 0.73 J/m² off, against 0.84 for predicting none, but changes of substrate alone were no better than predicting none, and Fe, Co and Ni on silica came out about 1 J/m² too low. So the least change is supported only for a change of metal. A single contact angle, fitted to all pairs, does better, at 0.60. Pairs that reacted in the laboratory were left out, though some are allowed here, such as Ti on MgO. The angle was not scored, and the height and the barrier are unchecked. Three pairs that were found later, on Y₂O₃ and BaTiO₃, were missed by 0.4 to 0.6 J/m², and leave those figures nearly as they are. Only 16 of the listed crystals were compared, so the rest are unchecked, as are films of Sb, Bi and compounds.", "properties": {"work of adhesion": {"bar": "missed, with an error in a change of 0.73 J/m² where at most 0.45 was allowed, and 73% of signs right where 80% were needed", "least_change_taken_as_resolved": "0.8 J/m²"}}, "failed": {"a work of adhesion's change between two substrates": "an error in a change of 0.68 J/m², against a bar of 0.45 and 0.60 for predicting no change"}}, "known_limit": "The work to part is the strained film's, while the metal's surface energy is the unstrained one. The contact angle, the cap on the work of adhesion and any interface energy therefore mix the two, and may be biased where the strain changes the film's area by over 5%, as it does in this cell. The size of that bias wasn't calculated.", "work_of_adhesion_J_per_m2": 0.4, "work_to_part_J_per_m2": 0.4, "work_to_part_before_sides_relax_J_per_m2": 0.42, "work_to_part_by_PET_MAD_J_per_m2": 0.22, "given_back_as_sides_relax_J_per_m2": {"film": 0.0, "ceramic": 0.02}, "contact_angle_degrees": 133, "metal_surface_energy_J_per_m2": 1.24, "ceramic_surface_energy_mean_of_both_faces_J_per_m2": 0.75, "first_layer_above_highest_ceramic_atom_angstrom": 2.43, "first_layer_to_nearest_ceramic_atom": {"Ag–F": {"least_angstrom": 2.64, "mean_angstrom": 3.13, "film_atoms": 14, "film_atoms_near_the_least": 4, "near_means_within_angstrom": 0.35}, "Ag–Li": {"least_angstrom": 3.58, "mean_angstrom": 4.08, "film_atoms": 14, "film_atoms_near_the_least": 6, "near_means_within_angstrom": 0.35}, "Ag–Y": {"least_angstrom": 3.67, "mean_angstrom": 4.15, "film_atoms": 14, "film_atoms_near_the_least": 4, "near_means_within_angstrom": 0.35}}, "in_the_top_angstrom_of_a_cell_of_the_bare_face": "4 F", "area_angstrom2": 93.8, "film_principal_strains": [-0.0213, -0.0476], "angle_as_laid_between_film_shortest_in_plane_bond_and_face_shortest_repeat_degrees": 10.6, "k_mesh": [4, 2, 1], "electron_barrier_with_HSE06_edges_eV": 4.13, "ceramic_HSE06_gap_on_its_mesh_eV": 10.41, "barrier_range_over_the_middle_atoms_eV": 0.48, "barrier_definition": "The bulk's HSE06 conduction edge, lined up on the electrostatic potential at the slab's middle atoms, less the slab's r²SCAN+rVV10 Fermi level. The range is the span of those atoms' line-ups. That span is between single sites of a thin, relaxed slab, and isn't the mean's error. In 173 test designs the innermost atoms alone moved the mean by at most about 0.25 eV.", "bulk_HSE06_and_r2SCAN_edges_seconds_on_16_CPUs": 134, "crystals": ["LiYF₄ is indexed in I41/a, with a = 5.135 Å, c = 10.692 Å, as DFT relaxed it. It started from the Crystallography Open Database's entry 2001129, which PET-MAD relaxed first."], "structure_relaxed_by_PET_MAD": {"cell_angstrom": [[-7.261, 0.0, 0.0], [0.0, -12.925, 0.0], [0.0, 0.0, 29.077]], "elements": ["F", "F", "F", "F", "F", "F", "F", "F", "Li", "Li", "Li", "Li", "Y", "Y", "Y", "Y", "F", "F", "F", "F", "F", "F", "F", "F", "F", "F", "F", "F", "F", "F", "F", "F", "Li", "Li", "Li", "Li", "Y", "Y", "Y", "Y", "F", "F", "F", "F", "F", "F", "F", "F", "F", "F", "F", "F", "F", "F", "F", "F", "Li", "Li", "Li", "Li", "Y", "Y", "Y", "Y", "F", "F", "F", "F", "F", "F", "F", "F", "Ag", "Ag", "Ag", "Ag", "Ag", "Ag", "Ag", "Ag", "Ag", "Ag", "Ag", "Ag", "Ag", "Ag", "Ag", "Ag", "Ag", "Ag", "Ag", "Ag", "Ag", "Ag", "Ag", "Ag", "Ag", "Ag", "Ag", "Ag", "Ag", "Ag", "Ag", "Ag", "Ag", "Ag", "Ag", "Ag", "Ag", "Ag", "Ag", "Ag", "Ag", "Ag", "Ag", "Ag", "Ag", "Ag", "Ag", "Ag", "Ag", "Ag", "Ag", "Ag", "Ag", "Ag", "Ag", "Ag"], "positions_angstrom": [[-1.198, -5.653, 5.5], [-1.198, -12.116, 5.5], [-5.635, -5.433, 5.938], [-5.635, -11.895, 5.938], [-3.721, -1.295, 5.834], [-3.721, -7.757, 5.834], [-7.106, -1.952, 6.214], [-7.106, -8.415, 6.214], [-5.363, -0.77, 6.499], [-5.363, -7.232, 6.499], [-3.734, -4.193, 6.659], [-3.734, -10.655, 6.659], [-1.832, -0.933, 6.69], [-1.832, -7.395, 6.69], [-7.234, -4.217, 6.705], [-7.234, -10.68, 6.705], [-2.033, -3.234, 6.669], [-2.033, -9.696, 6.669], [-5.236, -3.502, 7.533], [-5.236, -9.964, 7.533], [-3.098, -5.683, 7.56], [-3.098, -12.146, 7.56], [-0.351, -6.054, 7.892], [-0.351, -12.516, 7.892], [-5.026, -1.01, 8.483], [-5.026, -7.472, 8.483], [-2.23, -1.293, 8.842], [-2.23, -7.755, 8.842], [-0.229, -3.393, 8.804], [-0.229, -9.855, 8.804], [-3.422, -3.844, 9.544], [-3.422, -10.306, 9.544], [-1.815, -2.888, 9.684], [-1.815, -9.35, 9.684], [0.0, -6.119, 9.683], [0.0, -12.582, 9.683], [-5.446, -2.888, 9.684], [-5.446, -9.35, 9.684], [-3.631, -6.119, 9.683], [-3.631, -12.582, 9.683], [-5.656, -5.157, 9.842], [-5.656, -11.619, 9.839], [-1.591, -5.639, 10.608], [-1.591, -12.111, 10.613], [-6.845, -1.252, 10.551], [-6.852, -7.718, 10.546], [-4.054, -1.532, 10.911], [-4.059, -7.988, 10.913], [-1.461, -2.995, 11.518], [-1.462, -9.466, 11.514], [-5.962, -3.324, 11.84], [-5.968, -9.787, 11.838], [-3.856, -5.476, 11.878], [-3.861, -11.959, 11.877], [-7.056, -5.811, 12.734], [-7.046, -12.272, 12.754], [-5.396, -4.856, 12.707], [-5.376, -11.293, 12.724], [-3.683, -1.769, 12.823], [-3.693, -8.228, 12.834], [-1.86, -4.844, 12.704], [-1.865, -11.309, 12.703], [-7.242, -1.627, 12.681], [-7.251, -8.094, 12.677], [-2.006, -0.666, 13.116], [-2.011, -7.129, 13.103], [-5.333, -1.314, 13.62], [-5.349, -7.755, 13.61], [-3.384, -3.53, 13.538], [-3.412, -10.01, 13.506], [-0.567, -3.394, 13.893], [-0.586, -9.859, 13.894], [-7.93, -2.524, 16.353], [-12.592, -1.593, 16.244], [-9.998, -0.668, 16.294], [-8.447, -5.308, 16.337], [-5.851, -4.382, 16.343], [-10.527, -3.454, 16.215], [-8.962, -8.05, 16.323], [-6.365, -7.132, 16.282], [-11.037, -6.216, 16.286], [-9.492, -10.841, 16.334], [-6.886, -9.912, 16.335], [-11.552, -8.99, 16.257], [-7.413, -12.676, 16.295], [-12.082, -11.756, 16.324], [-9.518, -2.197, 18.754], [-6.917, -1.27, 18.764], [-11.591, -0.349, 18.768], [-10.037, -4.956, 18.762], [-7.438, -4.04, 18.798], [-12.104, -3.107, 18.744], [-10.554, -7.731, 18.764], [-7.956, -6.81, 18.791], [-12.624, -5.887, 18.786], [-11.072, -10.496, 18.778], [-8.478, -9.577, 18.784], [-5.881, -8.654, 18.756], [-8.998, -12.351, 18.788], [-6.405, -11.425, 18.783], [-11.103, -1.862, 21.224], [-8.51, -0.939, 21.224], [-5.916, -0.015, 21.224], [-11.622, -4.631, 21.224], [-9.028, -3.708, 21.224], [-6.435, -2.785, 21.224], [-12.14, -7.401, 21.224], [-9.547, -6.478, 21.224], [-6.954, -5.554, 21.224], [-12.659, -10.17, 21.224], [-10.066, -9.247, 21.224], [-7.472, -8.324, 21.224], [-10.584, -12.017, 21.224], [-7.991, -11.094, 21.224], [-7.991, -2.477, 23.577], [-12.659, -1.554, 23.577], [-10.066, -0.631, 23.577], [-8.51, -5.247, 23.577], [-5.916, -4.324, 23.577], [-10.584, -3.4, 23.577], [-9.028, -8.016, 23.577], [-6.435, -7.093, 23.577], [-11.103, -6.17, 23.577], [-9.547, -10.786, 23.577], [-6.954, -9.863, 23.577], [-11.622, -8.94, 23.577], [-7.472, -12.632, 23.577], [-12.14, -11.709, 23.577]]}, "structure_relaxed_by_DFT": {"cell_angstrom": [[-7.261, 0.0, 0.0], [0.0, -12.925, 0.0], [0.0, 0.0, 29.077]], "elements": ["F", "F", "F", "F", "F", "F", "F", "F", "Li", "Li", "Li", "Li", "Y", "Y", "Y", "Y", "F", "F", "F", "F", "F", "F", "F", "F", "F", "F", "F", "F", "F", "F", "F", "F", "Li", "Li", "Li", "Li", "Y", "Y", "Y", "Y", "F", "F", "F", "F", "F", "F", "F", "F", "F", "F", "F", "F", "F", "F", "F", "F", "Li", "Li", "Li", "Li", "Y", "Y", "Y", "Y", "F", "F", "F", "F", "F", "F", "F", "F", "Ag", "Ag", "Ag", "Ag", "Ag", "Ag", "Ag", "Ag", "Ag", "Ag", "Ag", "Ag", "Ag", "Ag", "Ag", "Ag", "Ag", "Ag", "Ag", "Ag", "Ag", "Ag", "Ag", "Ag", "Ag", "Ag", "Ag", "Ag", "Ag", "Ag", "Ag", "Ag", "Ag", "Ag", "Ag", "Ag", "Ag", "Ag", "Ag", "Ag", "Ag", "Ag", "Ag", "Ag", "Ag", "Ag", "Ag", "Ag", "Ag", "Ag", "Ag", "Ag", "Ag", "Ag", "Ag", "Ag"], "positions_angstrom": [[-1.198, -5.653, 5.5], [-1.198, -12.116, 5.5], [-5.635, -5.433, 5.938], [-5.635, -11.895, 5.938], [-3.721, -1.295, 5.834], [-3.721, -7.757, 5.834], [-7.106, -1.952, 6.214], [-7.106, -8.415, 6.214], [-5.363, -0.77, 6.499], [-5.363, -7.232, 6.499], [-3.734, -4.193, 6.659], [-3.734, -10.655, 6.659], [-1.832, -0.933, 6.69], [-1.832, -7.395, 6.69], [-7.234, -4.217, 6.705], [-7.234, -10.68, 6.705], [-2.033, -3.234, 6.669], [-2.033, -9.696, 6.669], [-5.236, -3.502, 7.533], [-5.236, -9.964, 7.533], [-3.098, -5.683, 7.56], [-3.098, -12.146, 7.56], [-0.351, -6.054, 7.892], [-0.351, -12.516, 7.892], [-5.026, -1.01, 8.483], [-5.026, -7.472, 8.483], [-2.23, -1.293, 8.842], [-2.23, -7.755, 8.842], [-0.229, -3.393, 8.804], [-0.229, -9.855, 8.804], [-3.422, -3.844, 9.544], [-3.422, -10.306, 9.544], [-1.815, -2.888, 9.684], [-1.815, -9.35, 9.684], [0.0, -6.119, 9.683], [0.0, -12.582, 9.683], [-5.446, -2.888, 9.684], [-5.446, -9.35, 9.684], [-3.631, -6.119, 9.683], [-3.631, -12.582, 9.683], [-5.655, -5.156, 9.804], [-5.655, -11.618, 9.801], [-1.602, -5.639, 10.58], [-1.601, -12.106, 10.584], [-6.849, -1.259, 10.526], [-6.852, -7.722, 10.521], [-4.053, -1.528, 10.884], [-4.053, -7.987, 10.882], [-1.442, -3.013, 11.49], [-1.44, -9.481, 11.486], [-5.95, -3.324, 11.816], [-5.952, -9.785, 11.814], [-3.864, -5.469, 11.854], [-3.867, -11.95, 11.854], [-7.063, -5.802, 12.673], [-7.056, -12.268, 12.693], [-5.403, -4.855, 12.716], [-5.385, -11.293, 12.729], [-3.685, -1.76, 12.819], [-3.689, -8.218, 12.814], [-1.863, -4.842, 12.704], [-1.868, -11.304, 12.705], [-7.242, -1.627, 12.671], [-7.245, -8.089, 12.666], [-2.004, -0.668, 13.046], [-2.005, -7.129, 13.037], [-5.33, -1.279, 13.549], [-5.335, -7.709, 13.523], [-3.378, -3.508, 13.486], [-3.403, -9.977, 13.451], [-0.551, -3.395, 13.855], [-0.557, -9.858, 13.852], [-7.924, -2.507, 16.342], [-12.589, -1.579, 16.24], [-9.99, -0.651, 16.265], [-8.443, -5.297, 16.316], [-5.848, -4.365, 16.319], [-10.52, -3.439, 16.23], [-8.958, -8.038, 16.306], [-6.363, -7.12, 16.278], [-11.03, -6.199, 16.262], [-9.488, -10.829, 16.328], [-6.884, -9.9, 16.319], [-11.55, -8.974, 16.259], [-7.409, -12.665, 16.282], [-12.074, -11.741, 16.291], [-9.518, -2.187, 18.698], [-6.915, -1.263, 18.713], [-11.586, -0.341, 18.705], [-10.033, -4.948, 18.71], [-7.437, -4.034, 18.733], [-12.104, -3.1, 18.687], [-10.553, -7.724, 18.705], [-7.953, -6.803, 18.737], [-12.62, -5.879, 18.721], [-11.072, -10.49, 18.72], [-8.478, -9.569, 18.72], [-5.881, -8.646, 18.701], [-8.994, -12.343, 18.734], [-6.402, -11.419, 18.719], [-11.111, -1.877, 21.12], [-8.517, -0.954, 21.12], [-5.924, -0.03, 21.12], [-11.629, -4.646, 21.12], [-9.036, -3.723, 21.12], [-6.443, -2.8, 21.12], [-12.148, -7.416, 21.12], [-9.555, -6.493, 21.12], [-6.961, -5.569, 21.12], [-12.667, -10.185, 21.12], [-10.073, -9.262, 21.12], [-7.48, -8.339, 21.12], [-10.592, -12.032, 21.12], [-7.999, -11.108, 21.12], [-7.999, -2.492, 23.473], [-12.667, -1.569, 23.473], [-10.073, -0.646, 23.473], [-8.517, -5.262, 23.473], [-5.924, -4.338, 23.473], [-10.592, -3.415, 23.473], [-9.036, -8.031, 23.473], [-6.443, -7.108, 23.473], [-11.111, -6.185, 23.473], [-9.555, -10.801, 23.473], [-6.961, -9.878, 23.473], [-11.629, -8.954, 23.473], [-7.48, -12.647, 23.473], [-12.148, -11.724, 23.473]]}, "run_times": ["search of a film's placings with PET-MAD (128 atoms): 92 s on 16 vCPUs (AMD EPYC).", "r²SCAN+rVV10 relaxation of a slab, 5 runs (56 to 128 atoms): 40 to 356 s each on 16 vCPUs (AMD EPYC).", "r²SCAN+rVV10 levels of a slab (128 atoms): 75 s on 16 vCPUs (AMD EPYC)."]}